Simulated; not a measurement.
{"formula": "CsLiVCl6", "space_group": "P312", "property": "relaxed structure and formation energy", "method": {"name": "r²SCAN+U+rVV10 (U = 1 eV on V)", "program": "dft", "known_error": "On oxides and halides with a U in our tests, it missed measured formation enthalpies by 0.03 eV per atom and volumes by 2% on average. Its competing phases and elements may have used any of our builds. Put on one zero, their energies agreed within 0.13 meV per atom in nine of ten, but about one magnetic run in fifty ended in another state."}, "notes": ["A learned potential took the relaxation's first steps, and DFT finished it. No distortion of lower symmetry was looked for, except any that an order of spins or orbitals brings, so the crystal may be unstable against one.", "The hull is built from a list of measured and predicted phases of these elements, in the same method. Most of those were relaxed by a learned potential and then loosely by DFT, which in a few left the potential's cell as it was.", "The energies of the metals with a U, and of O₂, F₂ and Cl₂, each have a shift that is fitted to measured formation enthalpies.", "The formation energy is relative to bcc Cs, bcc Li, V's fitted energy and Cl₂'s fitted energy.", "Our list of phases has no other structure of this formula, so none was compared.", "In our tests on five chlorides and bromides, the gap in r²SCAN with a U was up to 1.5 eV too narrow.", "r²SCAN+U+rVV10 can choose the wrong magnetic order, or give one to a crystal that really has none.", "A U can give moments to a compound with one d electron that really has none, as it does the metal SrVO₃, and VO₂, whose ions really pair."], "caution": "Some of these results are doubtful; see the notes after them.", "values": {"formation_energy_eV_per_atom": -1.655, "energy_above_hull_meV_per_atom": 61, "band_gap_eV": 1.12, "gap_is_direct": true, "least_direct_gap_eV": 1.12, "density_g_per_cm3": 2.54, "volume_Å3_per_atom": 29.36, "magnetic_order": "ferromagnetic", "kind_of_order_is_decided_in_this_method": false, "net_moment_μB_per_formula_unit": 1.0, "dimensions_of_bonding": 3, "is_polar": false, "nearest_neighbours_Å": {"V–Cl": 2.32, "Li–Cl": 2.5, "Cs–Cl": 3.41}, "neighbours": {"Cs": "6 Cl at 3.41 Å", "Li": "6 Cl at 2.50 Å [LiCl₆ octahedron, angles 78 to 95°]", "V": "6 Cl at 2.32 Å [VCl₆ octahedron, angles 86 to 95°]", "Cl": "1 V at 2.32 Å, 1 Li at 2.50 Å and 1 Cs at 3.41 Å"}, "shortest_distances_of_other_pairs_Å": {"Li–V": 3.64}, "lowest_mixture_of_other_formulas": [{"formula": "Cs2VCl6", "space_group": "I4/mmm", "share_of_atoms": 0.5, "formation_energy_eV_per_atom": -1.831, "structure_is_from": "the Materials Project"}, {"formula": "VCl4", "space_group": "P2/m", "share_of_atoms": 0.278, "formation_energy_eV_per_atom": -1.225, "structure_is_by_analogy": true}, {"formula": "LiCl", "space_group": "Fm-3m", "share_of_atoms": 0.222, "formation_energy_eV_per_atom": -2.07, "structure_is_from": "the Materials Project"}], "energy_above_that_mixture_meV_per_atom": 61}, "structure": {"cell": {"a": 6.31, "c": 7.664}, "sites": [["Cs", "1a", 0, 0, 0], ["Li", "1d", "1/3", "2/3", 0.5], ["V", "1f", "2/3", "1/3", 0.5], ["Cl", "6l", 0.3806, 0.0219, 0.6753]], "relaxed_in": "r²SCAN+U+rVV10 (U = 1 eV on V)", "before_relaxation": {"source": "a calculated one from the Alexandria database", "space_group": "P312", "cell": {"a": 6.49, "c": 7.723}, "sites": [["Cs", "1a", 0, 0, 0], ["Li", "1d", "1/3", "2/3", 0.5], ["V", "1f", "2/3", "1/3", 0.5], ["Cl", "6l", 0.3891, 0.0276, 0.6751]]}}, "notes_on_the_results": {"notes": ["The lowest orders that were compared lie within 1 meV per magnetic atom of each other, so in this method the crystal would order only below about 10 K, if at all, unless other pairs of spins couple more strongly.", "Through its 6 Cl, Li shares edges with 3 V. Through its 6 Cl, V shares edges with 3 Li. That count leaves out Cs.", "The magnetic order is undecided, since the lowest states are too close to rank with confidence.", "Occupations of the d shells' natural orbitals, out of 1 for each spin, with U = 1 eV on V: V, majority 0.99, 0.41 × 2, 0.22 × 2 and minority 0.34 × 2, 0.16 × 2, 0.10.", "The electrons with a U may settle in several states, and this is the lowest that a search found in this cell.", "The band gap is direct, at a point near k = (0.33, 0.33, 0.38). Both edges of the gap belong to the majority spin. Here k is in the reciprocal axes of the conventional cell."]}, "run_times": {"relaxation_and_ground_state": ["The learned potential PET-OMat, first guess at the structure, which DFT may not use (9 atoms): 7 s on 4 vCPUs (AMD EPYC).", "r²SCAN+U+rVV10 single point, 9 runs: from 10 s (9 atoms, 3×3×3 k-mesh, spin-polarised, light settings) to 57 s (9 atoms, 180 k-points, spin-polarised) on 4 vCPUs (Intel Xeon), summing to 4.0 min.", "r²SCAN+U+rVV10 single point, 4 runs (spin-polarised): from 8 s (9 atoms, 192 k-points) to 21 s (18 atoms, 96 k-points) on 16 vCPUs (Intel Xeon), summing to 54 s.", "r²SCAN+U+rVV10 search for the lowest filling of the orbitals, 2 runs (9 atoms, 12 k-points, spin-polarised, light settings): 18 s to 2.0 min each on 4 vCPUs (Intel Xeon).", "r²SCAN+U+rVV10 relaxation (9 atoms, 48 k-points, spin-polarised, 6 steps): 11 s on 16 vCPUs (Intel Xeon).", "r²SCAN+U+rVV10 single point with band energies, 3 runs (9 atoms, 192 k-points, spin-polarised): from 14 s (bands at 42 k-points) to 25 s (bands at 24 k-points) on 16 vCPUs (Intel Xeon), summing to 62 s.", "Together these used 60 vCPU-minutes."]}}